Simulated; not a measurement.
{"title": "A matched pair for the selective deposition of HfO₂: Hf(NMe₂)₄, with hexyne as the inhibitor, on oxidised Co and on HfO₂", "precursor": "Hf(NMe₂)₄ [tetrakis(dimethylamido)hafnium]", "inhibitor": "hexyne [3-hexyne]", "co-reactant": "H₂O [water]", "series": ["Selective deposition: Hf(NMe₂)₄ [tetrakis(dimethylamido)hafnium], after hexyne [3-hexyne], on two surfaces. The first is each member in turn, and the second is amorphous HfO₂ with 6.7 OH per nm²", "Selective deposition: Hf(NMe₂)₄ [tetrakis(dimethylamido)hafnium], after each inhibitor, on two surfaces. The first is wurtzite CoO(0001) with 5.7 bridging OH per nm² (a model of cobalt's native oxide), and the second is amorphous HfO₂ with 6.7 OH per nm²"], "method": "Plane-wave PAW DFT, on periodic slabs. Learned potentials quenched any glass and proposed the poses and paths, and r²SCAN+rVV10 refined the lowest, so it gives the structures, bond lengths and charges. The other functionals' energies are single points on those structures, with hybrids only where the slab has a gap. A lower pose or path may exist, and only a few sorts of first reaction were searched. On a layer those were up to three sorts at what is left of the surface, and one attack on the inhibitor.", "known_errors": "Such calculations failed our test of whether they predict a measured selectivity. A kinetic rule, which we fixed beforehand, turned their energies into a call of growth on one surface, on the other, or with no selectivity. It was right for 22 of 50 published cases (44%), where always saying “no selectivity” is right for 25. Of the 25 selective cases it got 6 and had 3 backwards, and it called 9 of the other 25 selective. Where all the functionals agreed it was right for 19 of 38. On 24 further cases it got 11, as does that same guess. This tests the slabs, the energies and that rule together, and says nothing of any one energy's accuracy. The simpler comparisons of rates that are given here weren't tested themselves, and neither they nor the methods' agreement should be read as a forecast of whether or where a film grows. Each surface is one small, ideal patch, which is taken to stay as it is. A rate is that of the most reactive site that was found, however scarce, so a face with few such sites can seem as reactive as one with many. Steps, grain boundaries, dirt, later reactions, the precursor's decomposition in the gas and the growth of nuclei are left out, so a ratio of first steps' rates isn't a film's selectivity. This method's transition states missed our check against measurements: r²SCAN+rVV10 put 18 of 19, mostly of small molecules on silicon and metals, lower against the gas than experiments do, and was off by 0.38 eV on average (76% of their mean size, or 3.7 decades in a rate at 250 °C), and rev-vdW-DF2 by 0.30 eV (59%). A second check judged r²SCAN+rVV10's mean errors by pass marks that we fixed beforehand. Its measurements are mostly of small molecules, and its desorptions mostly of weakly bound ones, near 200 K. The 55 free-energy barriers to desorption from metals were 22% off, mostly too high, which passes, but is no better than guessing one value for all (rev-vdW-DF2 was 30% off, mostly too low, and misses). Without Au and Ag r²SCAN+rVV10's error is 32%, which would miss. The 31 on bare oxides and graphite were 18% off, which passes (rev-vdW-DF2 was 29% off, and misses). The 20 prefactors of desorption were 1.5 decades off, mostly too high, which only just passes, but is no better than guessing one value for all. The 16 free-energy barriers to a first reaction on metals were 26% off, mostly too low, which misses (rev-vdW-DF2 was 26% off, mostly too low, and misses). The 14 free-energy barriers to a layer's decomposition on metals were 51% off, mostly too high, which misses, and is no better than guessing one value for all (rev-vdW-DF2 was 50% off, and misses). The worst was four times too high, in a perfect layer that left its fragments no free site, and 3 more layers gave no value. The 10 chances that a precursor reacts at a collision were 4.2 decades off, too high in 8, which misses, and is no better than guessing one value for all (rev-vdW-DF2 was 4.0 decades off, too high in 8, and misses). About half of those references are our estimates from the dose that saturates a face, whereas the calculation is for its best site. The 12 chances that H₂ or CH₄ reacts at a collision with a metal were 1.6 decades off, too high in 12, which passes (rev-vdW-DF2 was 1.0 decades off, too high in 10, and passes). The 43 full layers' densities were 27% off, which misses. On metals the outcome was right for 42 of 43 molecules that react on heating, and 18 of 27 that leave whole, which misses. Another 5 of its slowest cases hadn't ended. No rate was checked for a precursor of Mo, Ru or Hf, on a native oxide, or for any precursor on a layer. On the cobalt oxide, rev-vdW-DF2 and optB88-vdW nearly close the slab's gap (to 0.1 and 0.2 eV, against 0.9 in r²SCAN+rVV10 and 2.6 in HSE06-D3(BJ)), so their values there deserve less trust. For two layers' loss by heat they put the products 0.4 to 1.1 eV (18 to 36%) below r²SCAN+rVV10's, where HSE06-D3(BJ) put them 0.3 eV above.", "definitions": "Energies are electronic ones, in eV, with no zero-point term. A binding energy, a top and a reaction energy count from the surface and the molecule apart, and are negative where they lie lower. A reaction's top is its highest saddle, or what stands in for one, and its products may lie higher still. Its barrier is that top above the whole molecule's bound state, as it's given. No barrier was searched between that state and the gas or a path's start, so the desorption barrier is taken as the binding's size. A reaction's values are those of the site where its path was followed, and its product may lie lower at another. A table of the fastest reaction's rates takes each method's own fastest at each temperature. But on a layer each reaction's way in from the gas was followed too, and gives the top where it's the harder step. A layer's loss counts from the intact layer, with any co-reactant apart. It's that of one of the better-held molecules, so a weaker one may go sooner, and the last ones later. A method that has no value for it is given r²SCAN+rVV10's in the fates. Those and the uptakes are a freshly dosed layer's, before any co-reactant. A star marks what is bound to the surface, and ·H a molecule or ligand that has taken up a hydrogen.", "rates": {"about": "Rates are by transition-state theory, from each named method's energies on r²SCAN+rVV10's structures, with a value for each temperature. The spread is the range of the methods' logarithms. rev-vdW-DF2 and optB88-vdW are close kin, so their agreement shows little. Gases are ideal, with their translation, rigid rotation, symmetry number and spin. Calculated vibrations are r²SCAN+rVV10's harmonic ones, of the whole molecule and of the surface's light atoms that it engages. A small imaginary one counts as real, and any under 50 cm⁻¹ is raised to that. Estimated vibrations come from a rule of ours, which turns a gas's rigid motions into soft vibrations and is fitted to calculated ones, so their prefactors are only typical ones. On 919 calculated states, most of them outside that fit, it misses the free energy's thermal part by 12% on average (about 13-fold in a rate at 280 °C), and by far more with bulky ligands, so it's shifted to match a like calculated state where there is one. For a bulky precursor that is bonded or reacting on an insulator's layer, that shift instead comes from fits of ours to how tightly its structure is held, made on about 4,000 calculated states. With each face left out in turn, they miss those states' thermal part by 5% on average (about threefold in a rate at 250 °C). They're less sure in the most crowded states, and at a top that is no saddle. Every site is taken to cover 0.2 nm², to match the calculated one, to ignore its neighbours and to trap each molecule that strikes it while it's empty. Desorption follows from that by detailed balance. “At once” marks a constant over kT/h, about 10¹³ s⁻¹, where this theory fails and no spread is given. A reaction's rate is how fast an unreacted site is converted for good, if that were its only reaction. A product can fall back until its by-product leaves, or until a further step uses it up, which is assumed to take a second. Only the time that a site spends unreacted is counted, so a rate can exceed that step's. A layer's group that leaves as a molecule counts as lost only once it's in the gas. The rate includes the wait for a molecule, so it can't exceed the collisions, and methods that all reach that limit may still differ on the barrier. Tunnelling, other conformers and a weakly bound molecule's free gliding are left out, so the spread isn't the whole error. These are single steps on an ideal face, and not rates of growth.", "celsius": [150, 250, 350], "pressures_Pa": {"precursor": 10, "inhibitor": 100, "co-reactant": 100}}, "surfaces": {"oxidised Co": {"is": "wurtzite CoO(0001) with 5.7 bridging OH per nm² (a model of cobalt's native oxide)", "note": "A real native oxide is disordered, has the metal beneath it, and is closer to Co(OH)₂ and rock-salt CoO, whose Co has six bonds. Wurtzite stands in for those because a rock-salt slab had several orbital states within about 0.1 eV, between which repeated runs differed. No Hubbard U is applied to Co.", "slab's_band_edges_from_the_vacuum_eV": {"r²SCAN+rVV10": {"highest_filled": -4.19, "lowest_empty": -3.25}, "HSE06-D3(BJ)": {"highest_filled": -5.26, "lowest_empty": -2.65}}}, "HfO₂": {"is": "amorphous HfO₂ with 6.7 OH per nm²", "note": "This is one patch of 1.2 nm² of one glass, whose sites differ from each other and from other patches'.", "slab's_band_edges_from_the_vacuum_eV": {"r²SCAN+rVV10": {"highest_filled": -5.69, "lowest_empty": -1.4}, "HSE06-D3(BJ)": {"highest_filled": -6.39, "lowest_empty": -1.07}}}}, "precursor_on_the_clean_surfaces": {"HfO₂": {"cell": "1.19 nm², 105 atoms before the gas, 1×1 k-points and 540 eV", "doubts": ["Some of these results are doubtful; see the notes after them."], "whole_molecule": {"held_by": "1 bond between its Hf and the face's O, 1 bond between its N and the face's Hf and 1 hydrogen bond between its N and the face's H", "shortest_distances_Å": {"its Hf to the face's O": 2.13, "its N to the face's Hf": 2.33, "its N to the face's H": 1.88}, "its_most_stretched_bond": "Hf–N, by 11%", "bader_charge_of_the_bound_molecule_e": 0.07, "binding_energy_eV": {"r²SCAN+rVV10": -2.19, "rev-vdW-DF2": -1.83, "optB88-vdW": -2.14, "HSE06-D3(BJ)": -2.18, "ωB97M-V": -2.24, "spread": "0.41 eV (19%)"}, "vibrations": "calculated", "desorption": {"log10_rate_constant_per_second": {"r²SCAN+rVV10": [-2.5, 2.2, 5.5], "rev-vdW-DF2": [1.7, 5.7, 8.3], "optB88-vdW": [-1.9, 2.7, 5.9], "HSE06-D3(BJ)": [-2.4, 2.3, 5.5], "ωB97M-V": [-3.2, 1.7, 5.0], "spread": [4.9, 4.0, 3.3]}}}, "fastest_reaction_by_r²SCAN+rVV10_at_250_C": {"equation": "O–H* + Hf(NMe₂)₄ → O–Hf(NMe₂)₃* + HNMe₂", "doubts": ["Some of these results are doubtful; see the notes after them."], "sort": "exchange of its NMe₂ with the face's O–H", "lengths_at_its_top_Å": {"O–H, parting": 1.1, "H–N, forming": 1.5, "Hf–O, forming": 2.56}, "desorption_barrier_of_the_by_product_eV": {"r²SCAN+rVV10": 1.08, "rev-vdW-DF2": 0.94, "optB88-vdW": 1.08, "HSE06-D3(BJ)": 0.92, "ωB97M-V": 1.17, "spread": "0.25 eV (23%)"}, "vibrations": "calculated and estimated", "notes_on_the_results": {"doubts": ["Another proposed path, which might be lower, came to nothing in DFT."]}}, "other_reactions": [{"equation": "Hf(NMe₂)₄ → HfC₈H₂₄N₄(H)*, with what it took from the face in brackets", "no_result": "DFT followed it, but its top, its product or its rate was unsound, so its values are left out. As calculated it wasn't clearly faster than those that are given, though it might be."}, {"equation": "Hf(NMe₂)₄ → Hf(NMe₂)₃* + NMe₂*", "no_result": "DFT followed it, but its top, its product or its rate was unsound, so its values are left out. As calculated it wasn't clearly faster than those that are given, though it might be."}], "notes_on_the_results": {"doubts": ["The face has rearranged under the bound molecule, in that 1 of its Hf–O bonds parted. The binding includes that, and no barrier to it was searched for."]}}, "oxidised Co": "It isn't given here."}, "inhibitor_on_the_clean_surfaces": {"oxidised Co": {"cell": "1.40 nm², 120 atoms before the gas, 1×1 k-points and 540 eV", "whole_molecule": {"held_by": "no bond or hydrogen bond, going by distances", "shortest_distances_Å": {"its H to the face's Co": 2.58}, "bader_charge_of_the_bound_molecule_e": -0.02, "binding_energy_eV": {"r²SCAN+rVV10": -0.75, "rev-vdW-DF2": -0.54, "optB88-vdW": -0.74, "HSE06-D3(BJ)": -0.7, "spread": "0.21 eV (28%)"}, "vibrations": "calculated", "desorption": {"log10_prefactor_per_second_at_250_C": 16.8, "log10_rate_constant_per_second": {"r²SCAN+rVV10": [8.9, 10.5, 11.5], "rev-vdW-DF2": [11.5, 12.5, "at once"], "optB88-vdW": [9.0, 10.5, 11.5], "HSE06-D3(BJ)": [9.5, 10.9, 11.9], "spread": [2.6, 2.0, null]}}}, "fastest_reaction_by_r²SCAN+rVV10_at_250_C": {"equation": "O–H* + hexyne → O–(hexyne·H)*", "doubts": ["Some of these results are doubtful; see the notes after them."], "sort": "addition of the face's O–H across its C≡C bond", "lengths_at_its_top_Å": {"O–H, parting": 0.97, "H–O, forming": 2.39, "O–C, forming": 2.28}, "bader_charge_of_the_gas's_atoms_at_its_end_e": 0.58, "reaction_energy_eV": {"r²SCAN+rVV10": -1.93, "rev-vdW-DF2": -1.84, "optB88-vdW": -1.93, "HSE06-D3(BJ)": -1.75, "spread": "0.18 eV (9%)"}, "vibrations": "calculated", "log10_prefactor_per_second_at_250_C": 11.1, "notes_on_the_results": {"doubts": ["Its top is that of an earlier step, on the one way that DFT traced back from its path's start, and another way might be lower.", "Its reaction energy is that of a lower form of the product, to which no way was calculated."]}}}, "HfO₂": {"cell": "1.19 nm², 105 atoms before the gas, 1×1 k-points and 540 eV", "whole_molecule": {"held_by": "no bond or hydrogen bond, going by distances", "shortest_distances_Å": {"its C to the face's Hf": 2.91}, "bader_charge_of_the_bound_molecule_e": 0.02, "binding_energy_eV": {"r²SCAN+rVV10": -0.95, "rev-vdW-DF2": -0.77, "optB88-vdW": -1.01, "HSE06-D3(BJ)": -1.05, "ωB97M-V": -1.04, "spread": "0.28 eV (29%)"}, "vibrations": "calculated", "desorption": {"log10_prefactor_per_second_at_250_C": 17.0, "log10_rate_constant_per_second": {"r²SCAN+rVV10": [6.9, 8.8, 10.1], "rev-vdW-DF2": [9.0, 10.6, 11.6], "optB88-vdW": [6.2, 8.3, 9.6], "HSE06-D3(BJ)": [5.7, 7.9, 9.3], "ωB97M-V": [5.9, 8.0, 9.4], "spread": [3.3, 2.7, 2.3]}}}, "fastest_reaction_by_r²SCAN+rVV10_at_250_C": {"equation": "O–H* + hexyne → O–(hexyne·H)*", "doubts": ["Some of these results are doubtful; see the notes after them."], "sort": "addition of the face's O–H across its C≡C bond", "lengths_at_its_top_Å": {"O–H, parting": 0.99, "O–H, forming": 1.73, "O–C, forming": 2.08}, "bader_charge_of_the_gas's_atoms_at_its_end_e": 0.55, "reaction_energy_eV": {"r²SCAN+rVV10": -1.93, "rev-vdW-DF2": -1.78, "optB88-vdW": -1.92, "HSE06-D3(BJ)": -2.05, "ωB97M-V": -1.83, "spread": "0.27 eV (14%)"}, "vibrations": "calculated", "log10_prefactor_per_second_at_250_C": 10.8, "notes_on_the_results": {"doubts": ["Its top is that of an earlier step, on the one way that DFT traced back from its path's start, and another way might be lower."]}}}}, "inhibitor_layers": {"oxidised Co": {"form": "a layer of C₆H₁₁ from hexyne, held by C–O and C–Co bonds, in place of some of the face's H (hexyne + H* → C₆H₁₁*)", "molecules_in_the_cell": 4, "molecules_per_nm2": 2.8, "height_Å": 4.1, "bonds_to_the_face": {"C–Co": {"for_each_molecule": 0.8, "mean_Å": 2.15}, "C–O": {"for_each_molecule": 1.0, "mean_Å": 1.31}}, "share_of_the_face_hidden_from_above": 0.89, "widest_opening_from_above_Å": 1.8, "widest_opening_with_one_missing_Å": 4.4, "face's_protons_left_in_the_cell": {"O–H": 4}, "energy_of_adding_the_first_eV": {"r²SCAN+rVV10": -2.09, "rev-vdW-DF2": -1.9, "optB88-vdW": -2.04, "HSE06-D3(BJ)": -2.0, "spread": "0.19 eV (9%)"}, "loss_by_heat": {"equation": "C₆H₁₁O* + H* → C₆H₁₂O", "doubts": ["The C₆H₁₂O that leaves is the enol. The ketone wasn't searched, and may leave sooner.", "Some of these results are doubtful; see the notes after them."], "reaction_energy_with_the_by_product_in_the_gas_eV": {"r²SCAN+rVV10": 2.73, "rev-vdW-DF2": 2.03, "optB88-vdW": 2.41, "HSE06-D3(BJ)": 2.81, "spread": "0.78 eV (29%)"}, "vibrations": "calculated", "log10_rate_per_molecule_per_second": {"r²SCAN+rVV10": [-12.0, -6.0, -2.2], "rev-vdW-DF2": [-4.9, -1.3, 1.1], "optB88-vdW": [-8.2, -2.9, 0.4], "HSE06-D3(BJ)": [-13.0, -6.9, -3.3], "spread": [8.1, 5.6, 4.4]}, "notes_on_the_results": {"doubts": ["Its saddle is very loose, or another motion's."]}}, "loss_by_H₂O": {"equation": "C₆H₁₁O* + H₂O → C₆H₁₂O + OH*", "doubts": ["The C₆H₁₂O that leaves is the enol. The ketone wasn't searched, and may leave sooner.", "Some of these results are doubtful; see the notes after them."], "vibrations": "calculated", "notes_on_the_results": {"doubts": ["A stretch of its way has no located saddle, and a higher one may lie there.", "This is of H₂O's binding. The face has rearranged under the bound molecule, in that 1 of its Co–O bonds parted. The binding includes that, and no barrier to it was searched for."]}}, "notes_on_the_results": {"doubts": ["By r²SCAN+rVV10 this form wouldn't be taken up in 100 s at 100 Pa and then stay for a second, between 100 and 300 °C, so the layer may not form."]}}, "HfO₂": {"no_layer": "No layer was built, since by r²SCAN+rVV10 the whole molecule leaves within a second even at 100 °C, and no reaction that was found would leave a lasting product within an hour at 1 kPa and up to 400 °C."}}, "precursor_on_a_full_layer": {"oxidised Co": {"note": "These take the layer as given, though r²SCAN+rVV10 doesn't show it to stay at 150 or 250 or 350 °C.", "cell": "1.40 nm², with 184 atoms in the slab and its layer, 1×1 k-points and a cutoff of 540 eV", "whole_molecule": {"held_by": "no bond or hydrogen bond, going by distances", "shortest_distances_Å": {"its H to an inhibitor's H": 2.15}, "height_of_its_Hf_above_the_undisturbed_layer's_highest_heavy_atom_Å": 2.8, "bader_charge_of_the_bound_molecule_e": 0.01, "binding_energy_eV": {"r²SCAN+rVV10": -0.61, "rev-vdW-DF2": -0.49, "optB88-vdW": -0.8, "HSE06-D3(BJ)": -0.6, "spread": "0.31 eV (51%)"}, "vibrations": "estimated", "desorption": {"log10_rate_constant_per_second": {"r²SCAN+rVV10": ["at once", "at once", "at once"], "rev-vdW-DF2": ["at once", "at once", "at once"], "optB88-vdW": [10.8, 12.4, "at once"], "HSE06-D3(BJ)": ["at once", "at once", "at once"]}}}}}, "precursor_on_a_layer_with_one_molecule_missing": {"oxidised Co": {"note": "These take the layer as given, though r²SCAN+rVV10 doesn't show it to stay at 150 or 250 or 350 °C.", "cell": "1.40 nm², with 168 atoms in the slab and its layer, 1×1 k-points and a cutoff of 540 eV", "doubts": ["Some of these results are doubtful; see the notes after them."], "whole_molecule": {"held_by": "no bond or hydrogen bond, going by distances", "shortest_distances_Å": {"its H to the face's H": 1.86}, "height_of_its_Hf_above_the_undisturbed_layer's_highest_heavy_atom_Å": 0.9, "bader_charge_of_the_bound_molecule_e": 0.02, "binding_energy_eV": {"r²SCAN+rVV10": -0.95, "rev-vdW-DF2": -0.79, "optB88-vdW": -1.19, "HSE06-D3(BJ)": -0.95, "spread": "0.40 eV (42%)"}, "vibrations": "estimated", "desorption": {"log10_prefactor_per_second_at_250_C": 19.1, "log10_rate_constant_per_second": {"r²SCAN+rVV10": [9.1, 11.1, 12.3], "rev-vdW-DF2": [11.0, 12.6, "at once"], "optB88-vdW": [6.2, 8.7, 10.4], "HSE06-D3(BJ)": [9.1, 11.1, 12.3], "spread": [4.8, 3.9, null]}}}, "other_reactions": [{"equation": "O–[C₆H₁₁]* + Hf(NMe₂)₄ → O–Hf(NMe₂)₃* + [C₆H₁₁]NMe₂*, where the inhibitor's group is in square brackets", "doubts": ["Some of these results are doubtful; see the notes after them."], "r²SCAN+rVV10": {"reaction_energy_eV": -0.79}, "notes_on_the_results": {"doubts": ["At 250 °C its product mostly falls back.", "Its saddle wasn't followed down to the reactants and the products.", "Other bonds changed too, or an inhibitor was pushed up, and the energies include that."]}}], "notes_on_the_results": {"doubts": ["The whole precursor also has a lower state between the inhibitors. In r²SCAN+rVV10 it lies at -1.38 eV from the gas, and a held structure on that way in at -0.44. The rates don't wait in it, and so may be too high where it's cool."]}}}, "comparison": {"about": "These are calculated steps on ideal slabs, and no forecast of whether or where a film grows, even where the methods agree. A rule that we built on such steps called 22 of 50 published cases of selective deposition rightly (44%), where always saying “no selectivity” gets 25. What follows comes from the same states as the rates above. The precursor's uptake is how often an empty site gains it for at least a second. Where the bound molecule stays that long, every collision is assumed to count, less any that a calculated saddle before that state turns back. Otherwise it's the collisions times the chance of its likeliest reaction that leaves its central atom there. It has a range where a product can fall back or carry that atom off, or where the whole molecule, if it ignored its neighbours, would fill most sites but leaves within a second, as the further step that uses that state up takes a second or no time. Where r²SCAN+rVV10 has a by-product leave within that second, its calculated exit is the further step, and gives no range. By our own criterion the inhibitor stays where a lone molecule takes the layer's form within 100 s at 100 Pa, and then can't return to the gas within a second. A form that loses an H to a metal, or an acidic one to a bare metallic nitride's N or a metal's adsorbed O (whose hop to the metal is assumed), stays instead unless it's over 0.2 eV uphill in free energy, with that H adsorbed or gone as H₂ at 0.1 Pa, and always where we lack the H's energy. The layer is then taken to be complete, unless heat removes one of its molecules, or takes one over the top of a scission on a metal (other than a β hydrogen's), within a second, which may only thin it, and the precursor then has no rate. Nor has it where a form that wouldn't last crosses such a top, or loses one of two fragments other than H, sooner than it returns to the gas. Otherwise, where no form stays the surface is taken to be clean, though a few molecules may still break there, and where only another form does, whose layer wasn't calculated, the precursor has no rate. A layer is full by our own cut-off on what a further molecule gains, and a missing molecule's site is as it was before the inhibitor came. Further bonds, cross-links and reactions of a molecule's leftover ligands are left out, and only a few sorts of loss were searched. A form that has given off a by-product is assumed not to return, though on a hydroxylated oxide it might, by taking a neighbouring OH's proton.", "the_inhibitor's_fate": {"oxidised Co": {"r²SCAN+rVV10": ["reacts too slowly to stay", "reacts too slowly to stay", "reacts too slowly to stay"], "rev-vdW-DF2": ["stays", "stays", "doesn't stay but may change the face"], "optB88-vdW": ["stays", "stays", "has no known fate (its layer's energies and a lone molecule's disagree)"], "HSE06-D3(BJ)": ["reacts too slowly to stay", "reacts too slowly to stay", "reacts too slowly to stay"]}, "HfO₂": {"r²SCAN+rVV10": ["reacts too slowly to stay", "reacts too slowly to stay", "reacts too slowly to stay"], "rev-vdW-DF2": ["reacts too slowly to stay", "reacts too slowly to stay", "reacts too slowly to stay"], "optB88-vdW": ["reacts too slowly to stay", "reacts too slowly to stay", "reacts too slowly to stay"], "HSE06-D3(BJ)": ["reacts too slowly to stay", "reacts too slowly to stay", "reacts too slowly to stay"], "ωB97M-V": ["reacts too slowly to stay", "reacts too slowly to stay", "reacts too slowly to stay"]}}, "at_250_C": {"the inhibitor": "By r²SCAN+rVV10, on oxidised Co the inhibitor reacts too slowly to stay, and on HfO₂ it reacts too slowly to stay. On oxidised Co the inhibitor would react in about 10^4.5 s, so a longer dose or a slightly lower barrier would leave some of it. By rev-vdW-DF2 and optB88-vdW, on oxidised Co it stays."}}, "run_times": {"about": "Measured hours of all the calculations that this pair draws on, most of which other records share. A card is a GPU.", "programs": ["dft", "dft", "PET-MAD-S 1.6.0", "PET-OMat-S 1.0.0", "dft-python", "simple-dftd3 1.7"], "r²SCAN+rVV10": {"core_hours": 1607.41, "card_hours": 0.31}, "rev-vdW-DF2": {"core_hours": 52.68}, "optB88-vdW": {"core_hours": 58.93}, "HSE06-D3(BJ)": {"core_hours": 627.85, "card_hours": 0.18}, "ωB97M-V": {"core_hours": 21.6, "card_hours": 0.2}, "searches, and other runs": {"core_hours": 850.16, "card_hours": 0.26}}}